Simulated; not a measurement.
{"formula": "Sc4MgFe", "space_group": "F-43m", "property": "electric field gradients and quadrupole couplings", "method": {"name": "r²SCAN", "program": "dft", "known_error": "In our tests on 74 crystals, none a known magnet or with a U, 83 quadrupole couplings lay typically 10% from the measured ones, but small ones can be far off, and in four salts with nearly degenerate d orbitals Fe's Mössbauer splittings were mostly 1.6 to 3 times too large."}, "notes": ["The gradients are for atoms at rest. Vzz is the tensor's principal value of largest size. A coupling is the size of eQVzz/h, for the isotope's tabulated quadrupole moment Q (Stone, IAEA, INDC(NDS)-0833, 2021). A site's number counts its element's sites in the structure's order.", "The gradients are those of the magnetic state, whose order, uneven filling of the orbitals or slight distortion can give a site a gradient or an asymmetry that the structure's symmetry forbids. Where it makes a site's atoms differ, the largest is given. An NQR line leaves out the hyperfine field of that order, which would split it.", "The remaining notes are on the crystal's structure and ground state.", "r²SCAN puts the magnetic metals Cr, Fe and Co too low in energy beside many of their compounds, so one that has been made can seem unstable, most of all where that element is among its competing phases.", "r²SCAN can give a metal moments that are too large, or that the real one lacks, and can choose the wrong order."], "caution": "Some of these results are doubtful; see the notes after them.", "structure": {"cell": {"a": 12.828}, "sites": [["Sc", "16e", 0.0959, 0.0959, 0.0959], ["Sc", "24f", 0.3076, 0, 0], ["Sc", "24g", 0.5654, 0.25, 0.25], ["Mg", "16e", 0.3315, 0.3315, 0.3315], ["Fe", "16e", 0.8899, 0.8899, 0.8899]], "relaxed_in": "r²SCAN", "starting_structure": "a guess, made by putting other elements into a known structure and scaling its cell"}, "values": {"sites": {"Sc1": {"Vzz_1e21_V_per_m2": 0.95, "asymmetry": 0.0, "Vzz_axis": "along ⟨111⟩", "isotope": "45Sc", "quadrupole_coupling_size_MHz": 5.04, "highest_NQR_line_MHz": 1.08}, "Sc2": {"Vzz_1e21_V_per_m2": -0.41, "asymmetry": 0.06, "Vzz_axis": "along ⟨110⟩", "isotope": "45Sc", "quadrupole_coupling_size_MHz": 2.2, "highest_NQR_line_MHz": 0.471}, "Sc3": {"Vzz_1e21_V_per_m2": -2.61, "asymmetry": 0.02, "Vzz_axis": "along ⟨110⟩", "isotope": "45Sc", "quadrupole_coupling_size_MHz": 13.9, "highest_NQR_line_MHz": 2.97}, "Mg": {"Vzz_1e21_V_per_m2": -0.63, "asymmetry": 0.0, "isotope": "25Mg", "quadrupole_coupling_size_MHz": 3.06, "highest_NQR_line_MHz": 0.917}, "Fe": {"Vzz_1e21_V_per_m2": 1.7, "asymmetry": 0.0}}}, "ground_state": {"method": "r²SCAN", "program": "dft", "energy_above_hull_meV_per_atom": 100, "magnetic_order": "ferrimagnetic"}, "notes_on_the_results": {"notes": ["At Mg and Fe, a coarser mesh of k-points may change the gradient by up to a quarter, or by 0.04 × 10²¹ V/m² where it is small."]}, "run_times": {"this_property": ["r²SCAN single point with electric field gradients, 2 runs (24 atoms, spin-polarised): 76 s (7×7×7 k-mesh) and 1.7 min (6×6×6 k-mesh) on 16 vCPUs."]}}